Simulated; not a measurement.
{"formula": "Cs2TcBr5Cl", "space_group": "I4mm", "property": "altermagnetism and spin splitting", "method": {"name": "r²SCAN+rVV10", "program": "dft", "known_error": "Its classing of a given order agreed with a second analysis for all 137 antiferromagnets in our tests, so it is as sure as the calculated order and structure."}, "notes": ["The remaining notes are on the crystal's structure and ground state.", "Without a U, the gap in r²SCAN+rVV10 of a compound with moments on an open d shell can be several times too narrow.", "r²SCAN+rVV10 can choose the wrong magnetic order, or give one to a crystal that really has none."], "structure": {"cell": {"a": 7.454, "c": 10.611}, "sites": [["Cs", "4b", 0, 0.5, 0], ["Tc", "2a", 0, 0, 0.2489], ["Br", "2a", 0, 0, 0.4866], ["Br", "8c", 0.2396, 0.2396, 0.2497], ["Cl", "2a", 0, 0, 0.0254]], "relaxed_in": "r²SCAN+rVV10", "starting_structure": "a calculated one from the Alexandria database"}, "values": {"is_altermagnet": false, "largest_spin_moment_within_a_sphere_μB": 2.09}, "ground_state": {"method": "r²SCAN+rVV10", "program": "dft", "energy_above_hull_meV_per_atom": 2, "magnetic_order": "antiferromagnetic"}, "notes_on_the_results": {"notes": ["In the calculated order, spins are opposed in all of the Tc–Tc pairs at 7.45 Å and in half at 7.48 Å. The real crystal's pattern can be another.", "It isn't an altermagnet, since a translation takes one spin's atoms to the other's, which makes the two spins' bands the same at every k-point. None of the orders that were searched is one."]}}